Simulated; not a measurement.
{"formula": "Sc2Sn", "space_group": "Pnma", "property": "orbital make-up of the electronic states", "method": {"name": "r²SCAN, with Löwdin's projections of the states", "program": "our DFT code", "known_error": "In our tests on 61 crystals, our DFT code and VASP agreed within 0.05 eV on a centre and 1 point on a share nine times in ten, but another choice of orbitals often changes a share by 10 to 60% of itself, and typically moves a centre by 0.1 eV, or by 0.3 for an early metal's d and 0.7 for a metal's p."}, "notes": ["Our DFT code projects the states on free atoms' orbitals, made orthogonal by Löwdin's method, and our own script averages over energy, so counts and shares are approximate.", "A shell's centre is the mean energy of the middle 80% of its filled states, over all its element's atoms, and its marks are the means around their 10% and 90% points. Its count includes its share of the bonds, so a formally empty shell has one too.", "Energies are from the Fermi level, and states are counted down to −17 eV. A shell may have gaps between its marks, so its centre is a mean and needn't be a level. Weight in a distant band can pull a mark far out, and the centre too.", "Densities of states are of both spins, and are converged to about 5%, except beside narrow peaks and in dips. Those at the Fermi level are averaged over about 0.1 eV, so beside a steep edge they take in its tail.", "The rest of the states lies in shells that aren't named, such as most elements' outer s, or in no orbital, as between the atoms. Most metals' empty p shells aren't projected on, so their neighbours' counts and shares take in part of that weight.", "The d shell of Sc is wide enough to take in part of the neighbours' states, so its weight in the filled states and at the Fermi level can be too high.", "These states are calculated without spin–orbit coupling, which would split Sn 5p."], "caution": "The crystal's structure or ground state is in some doubt; see the notes after the results.", "structure": {"cell": {"a": 6.287, "b": 4.588, "c": 9.56}, "sites": [["Sc", "4c", 0.0819, 0.25, 0.2086], ["Sc", "4c", 0.1607, 0.25, 0.5453], ["Sn", "4c", 0.1931, 0.25, 0.8695]], "relaxed_in": "r²SCAN", "starting_structure": "a calculated one from the Alexandria database"}, "values": {"filled_shells": {"Sc 3d": {"electrons_per_atom": 1.9, "centre_eV": -1.44, "lower_mark_eV": -4.4, "upper_mark_eV": -0.3}, "Sn 5s": {"electrons_per_atom": 1.4, "centre_eV": -7.88, "lower_mark_eV": -8.7, "upper_mark_eV": -5.7}, "Sn 5p": {"electrons_per_atom": 3.4, "centre_eV": -2.6, "lower_mark_eV": -4.2, "upper_mark_eV": -1.2}}, "states_at_the_fermi_level_per_eV_per_atom": 0.71, "mean_states_per_eV_per_atom_in_ranges_from_the_fermi_level": {"−1.5 to 0 eV": 0.66, "−0.3 to 0 eV": 0.5, "0 to 0.3 eV": 1.06, "0 to 1.5 eV": 1.05}, "shares_at_the_fermi_level_percent": {"Sc 3d": 87, "Sn 5p": 5, "the rest": 8}, "states_at_the_fermi_level_per_eV_per_atom_of_its_element": {"Sc 3d": 0.92, "Sn 5s": 0.006, "Sn 5p": 0.1}}, "ground_state": {"method": "r²SCAN", "program": "our DFT code", "energy_above_hull_meV_per_atom": 43, "magnetic_order": "ferromagnetic", "kind_of_order_is_decided_in_this_method": false}, "notes_on_the_results": {"notes": ["Within 1.5 eV of the Fermi level the density of states, per eV and atom and averaged over about 0.1 eV, is highest (1.28) at +1.10 eV. Within 1.5 eV of the Fermi level it is lowest (0.42) at −0.90 eV.", "The remaining notes are on the crystal's structure and ground state.", "The magnetic order is undecided, since the lowest states are too close to rank with confidence. DFT often gives a metal weak moments that the real one lacks, so this one's may not be real."]}, "run_times": {"this_property": ["Our DFT code, r²SCAN single point with density of states (12 atoms, 192 k-points, 1,078-point k-mesh for the density of states, spin-polarised): 82 s on 16 vCPUs (AMD EPYC)."]}}